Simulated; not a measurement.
{"formula": "Mo3Se2S4", "space_group": "P-6m2", "property": "Pockels effect", "method": {"name": "r²SCAN perturbation theory for χ⁽²⁾, the Raman tensors and the Born charges, and r²SCAN+rVV10 finite displacements for the vibrations at Γ, in a clamped cell at 0 K and at low optical frequency", "program": "The DFT code, with our own scripts for combining those by Veithen, Gonze and Ghosez's formula", "known_error": "In our tests on three crystals whose gaps in r²SCAN are under 1.5 eV, CdSe's r was 0.9 times the measured one, GaAs's 1.4 times, and CuCl's had the wrong sign."}, "notes": ["r is in Voigt's notation, with x along a and z along c. Symmetry gives the entries that aren't listed, and all change sign in the inverted crystal.", "Each largest value is over all polarisations of the light and directions of the field. The field's sense, which isn't given, is the one that makes r positive, and its parts' signs follow that.", "A field E changes the refractive index n by −n³rE/2."], "caution": "The crystal's structure or ground state is in some doubt; see the notes after the results.", "structure": {"cell": {"a": 3.214, "c": 19.584}, "sites": [["Mo", "1a", 0, 0, 0], ["Mo", "2h", "1/3", "2/3", 0.3269], ["Se", "2h", "1/3", "2/3", 0.0863], ["S", "2g", 0, 0, 0.2481], ["S", "2g", 0, 0, 0.4057]], "relaxed_in": "r²SCAN+rVV10", "starting_structure": "a calculated one from the Alexandria database"}, "values": {"largest_r_pm_per_V": 0.16, "largest_n3r_pm_per_V": 9.21, "largest_n3r_over_the_permittivity_along_the_field_pm_per_V": 0.64, "of_the_largest_r": {"light_polarised": "along a", "field": "at θ = 90° from z and φ = 90° from x", "electrons_part_pm_per_V": 0.13, "ions_part_pm_per_V": 0.03, "clamped_permittivity_along_the_field": 15.0, "vibrations_that_give_most": [{"frequency_cm-1": 377, "part_pm_per_V": 0.07, "kinetic_energy": "60% on S and 40% on Mo"}, {"frequency_cm-1": 294, "part_pm_per_V": -0.04, "kinetic_energy": "62% on Mo and 38% on Se"}]}, "of_the_largest_n3r_over_the_permittivity": {"light_polarised": "along a", "field": "at θ = 48° from z and φ = 90° from x", "refractive_index": 3.846, "r_pm_per_V": 0.12, "electrons_part_pm_per_V": 0.1, "ions_part_pm_per_V": 0.02, "clamped_permittivity_along_the_field": 10.7, "vibrations_that_give_most": [{"frequency_cm-1": 377, "part_pm_per_V": 0.05, "kinetic_energy": "60% on S and 40% on Mo"}, {"frequency_cm-1": 294, "part_pm_per_V": -0.03, "kinetic_energy": "62% on Mo and 38% on Se"}]}, "r_pm_per_V": {"r22": -0.16}, "electrons_parts_pm_per_V": {"r22": -0.13}, "ions_parts_pm_per_V": {"r22": -0.03}, "refractive_indices_for_light_polarised": {"across c": 3.846, "along c": 2.309}}, "ground_state": {"method": "r²SCAN+rVV10", "program": "dft", "energy_above_hull_meV_per_atom": 20, "magnetic_order": "none"}, "notes_on_the_results": {"notes": ["The electrons' response keeps r²SCAN's own gap, which is about 1.1 eV on its k-mesh, though a mesh can miss the band edges. The cell is clamped, as above its acoustic resonances, so the part that a piezoelectric strain adds is left out.", "The product n³r is largest for about the same light and field as r.", "The remaining notes are on the crystal's structure and ground state.", "In a separate calculation of its elastic constants at 0 K, a strain lowered the structure's energy, so it came out mechanically unstable. These values are for it undistorted.", "At its size, the gap in r²SCAN+rVV10 is typically 20 to 40% too narrow, by our tests, and can be under half the real one."]}, "run_times": {"this_property": ["r²SCAN DFPT Raman tensors and χ⁽²⁾ with their ground state (9 atoms, 98 k-points, 507-point k-mesh for the density and further k-points of its own for the field's response): 3.4 min on 16 vCPUs (Intel Xeon).", "r²SCAN+rVV10 finite-difference Γ-point phonons with their ground state (9 atoms, 200 k-points): 37 s on 16 vCPUs (AMD EPYC).", "r²SCAN DFPT permittivity and Born charges with their ground state (9 atoms, 200 k-points, further k-points of its own for the field's response): 17 s on 16 vCPUs (AMD EPYC).", "Together these used 68 vCPU-minutes."]}}